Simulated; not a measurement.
{"formula": "Sr4CaF10", "space_group": "I4/m", "property": "Seebeck coefficient against doping and temperature", "of": {"carriers": "electrons"}, "method": {"name": "Boltzmann equation at a constant relaxation time, on r²SCAN's bands with spin–orbit coupling", "program": "The DFT code and BoltzTraP2 26.3.1", "known_error": "In our only tests with gaps over 1 eV in r²SCAN, on three oxides and TiCoSb, whose gaps reach 2.2 eV, it fell short of all 14 measured coefficients, typically by a third."}, "notes": ["BoltzTraP2 interpolated the bands from 105 k-points that symmetry leaves distinct, and misses further points near the edges by about 3 meV.", "Each mass is that of one parabolic band with as many electrons and the same conductivity or Seebeck coefficient.", "The values without an axis are for grains of all orientations side by side.", "While one sign of carrier conducts, the coefficient depends on how the relaxation time changes with energy, and not on its length. The second set of values has scattering in proportion to the density of states, which in doped crystals missed measurements by more, nearly always falling short, and sometimes had the wrong sign.", "The highest power factor is sought among the dopings of 10¹⁷ to 10²¹ per cm³ that give the coefficient the carriers' own sign, and leave the Fermi level within 0.5 eV of the gap.", "Doping only moves the Fermi level in the static crystal's bands, which is crude at 10²¹ per cm³. Phonon drag and polarons are left out, and whether the crystal can be so doped or so heated isn't calculated.", "The remaining notes are on the crystal's structure and ground state.", "The gap of a halide in r²SCAN is typically 25 to 35% too narrow, by our tests."], "caution": "Some of these results are doubtful; see the notes after them.", "structure": {"cell": {"a": 9.046, "c": 5.725}, "sites": [["Sr", "8h", 0.2021, 0.3993, 0], ["Ca", "2a", 0, 0, 0], ["F", "4d", 0, 0.5, 0.25], ["F", "16i", 0.0975, 0.194, 0.2422]], "relaxed_in": "r²SCAN", "starting_structure": "a calculated one from the Alexandria database"}, "values": {"net_doping_per_cm3": [1e+18, 1e+19, 1e+20, 1e+21], "seebeck_coefficient_microvolt_per_K": {"300 K": [-413, -222, -73, null], "600 K": [-503, -307, -131, null], "900 K": [-556, -359, -174, null]}, "seebeck_coefficient_with_scattering_by_density_of_states_microvolt_per_K": {"300 K": [-364, -179, -49, null], "600 K": [-455, -261, -95, null], "900 K": [-508, -311, -131, null]}, "seebeck_coefficient_by_axis_microvolt_per_K": {"a": {"300 K": [-413, -222, -73, null], "600 K": [-503, -307, -131, null], "900 K": [-556, -359, -173, null]}, "c": {"300 K": [-413, -222, -73, null], "600 K": [-503, -307, -131, null], "900 K": [-556, -359, -174, null]}}, "conductivity_over_relaxation_time_1e18_per_ohm_m_s": {"300 K": [0.052, 0.52, 5.0, null], "600 K": [0.051, 0.51, 5.0, null], "900 K": [0.05, 0.5, 4.9, null]}, "conductivity_over_relaxation_time_by_axis_1e18_per_ohm_m_s": {"a": {"300 K": [0.052, 0.52, 5.0, null], "600 K": [0.051, 0.51, 5.0, null], "900 K": [0.05, 0.5, 4.9, null]}, "c": {"300 K": [0.052, 0.52, 5.0, null], "600 K": [0.051, 0.51, 5.0, null], "900 K": [0.05, 0.5, 4.9, null]}}, "fermi_level_above_the_conduction_band_bottom_eV": {"300 K": [-0.06, 0.01, 0.14, null], "600 K": [-0.17, -0.05, 0.12, null], "900 K": [-0.31, -0.12, 0.1, null]}, "conductivity_mass_in_electron_masses": {"300 K": [0.54, 0.54, 0.56, null], "600 K": [0.55, 0.56, 0.57, null], "900 K": [0.57, 0.57, 0.58, null]}, "seebeck_mass_in_electron_masses": {"300 K": [0.54, 0.54, 0.54, null], "600 K": [0.54, 0.54, 0.54, null], "900 K": [0.54, 0.54, 0.55, null]}, "highest_power_factor_over_relaxation_time_1e10_W_per_m_K2_s": {"300 K": 3.1, "600 K": 8.5, "900 K": 15}, "doping_at_that_power_factor_per_cm3": {"300 K": 4e+19, "600 K": 9e+19, "900 K": 2e+20}, "seebeck_coefficient_at_that_power_factor_microvolt_per_K": {"300 K": -130, "600 K": -136, "900 K": -134}, "gap_of_these_bands_eV": 7.64}, "ground_state": {"method": "r²SCAN", "program": "dft", "energy_above_hull_meV_per_atom": 8, "magnetic_order": "none"}, "notes_on_the_results": {"notes": ["The bands have a gap of 7.64 eV, against a gap of 7.64 eV without spin–orbit coupling.", "Within 0.3 eV of their bottom, the conduction bands have minima at Γ (one valley).", "A null Seebeck coefficient at one doping is where the Fermi level would lie over 0.5 eV beyond the gap, which wasn't calculated."]}, "run_times": {"this_property": ["r²SCAN+SOC single point with band energies, 3 runs (15 atoms, 45 k-points): from 11 s (bands at 24 k-points) to 37 s (bands at 93 k-points) on 16 vCPUs, summing to 71 s.", "BoltzTraP2, band interpolation and Boltzmann transport (15 atoms, 23 bands, 105 irreducible k-points): 8 s on 4 vCPUs (Intel Xeon).", "BoltzTraP2, band interpolation and search for valleys (15 atoms, 23 bands, 105 irreducible k-points): 3 s on 4 vCPUs (Intel Xeon).", "Together these used 20 vCPU-minutes."]}}